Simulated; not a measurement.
{"series": "HfO2 with 2 X on cation sites and 2 Nb on cation sites, in a cell of 32 formula units, as a (001) film at +2% strain", "what_changes": "the element X", "about": "These values are gathered from the members' own records, and the series may have further members that aren't given here. A pair of members is compared in the methods that have both. The methods disagree on it if two put it in opposite orders, each by more than any stated margin, and it's otherwise too close to tell if one is within that margin. Signs are counted likewise. A percentage is null where the mean size is within the margin. Agreement between methods doesn't show that they're right.", "quantities": [{"quantity": "the monoclinic (P2₁/c) phase's energy over that of the polar phase in the film's named orientation, in meV per formula unit"}, {"quantity": "the best-oriented polar phase's energy over that of the polar phase in the film's named orientation, in meV per formula unit"}, {"quantity": "the polar phase's gap, in eV", "methods_and_checks": ["DFT, from structures that the learned potential PET-MAD proposed. Each semilocal functional has its own relaxations, and any other method is a single point on those of r²SCAN+rVV10. A film is a bulk cell, strained from its own composition's stress-free polar phase. The gap counts a defect's level. The nearest checks against measurements follow. The HSE06 gap, against a film of Hf0.5Zr0.5O2: 6% too high on 1 value (mark 10%). This met our marks."], "agreement": {"margin": 0.03, "all methods": {"on_each_pair's_order": {"agree": 0, "disagree": 0, "too_close_to_tell": 1}}, "r²SCAN against r²SCAN+rVV10": {"on_each_pair's_order": {"agree": 0, "disagree": 0, "too_close_to_tell": 1}, "mean_difference": 0.06, "mean_absolute_difference_as_percent_of_the_mean_size": 1.7}, "PBEsol against r²SCAN+rVV10": {"on_each_pair's_order": {"agree": 0, "disagree": 0, "too_close_to_tell": 1}, "mean_difference": -0.41, "mean_absolute_difference_as_percent_of_the_mean_size": 11.6}, "LDA against r²SCAN+rVV10": {"on_each_pair's_order": {"agree": 0, "disagree": 0, "too_close_to_tell": 1}, "mean_difference": -0.43, "mean_absolute_difference_as_percent_of_the_mean_size": 12.1}, "HSE06 against r²SCAN+rVV10": {"on_each_pair's_order": {"agree": 0, "disagree": 0, "too_close_to_tell": 1}, "mean_difference": 1.11, "mean_absolute_difference_as_percent_of_the_mean_size": 31.3}}}, {"quantity": "the barrier to uniform reversal across the cation planes, in meV per formula unit"}, {"quantity": "the barrier on the lowest free path found, in meV per formula unit"}, {"quantity": "the polarisation that reverses by the tetragonal structure, in μC/cm²", "methods_and_checks": ["DFT, from structures that the learned potential PET-MAD proposed. Each semilocal functional has its own relaxations, and any other method is a single point on those of r²SCAN+rVV10. A film is a bulk cell, strained from its own composition's stress-free polar phase. The nearest checks against measurements follow, for r²SCAN+rVV10. The polarisation by the tetragonal route, against spontaneous ones inferred from Y-doped HfO2 films: 12% off on 3 values (mark 20%). This met our marks. That polarisation, against √3 times the remanent one of (111) HfO2 films with Ce, Y or Zr: 2.1 times as large on 5 values (mark 20%); the changes are 46% off; 2 of 2 go the right way. This missed our marks. A remanent value counts only the part of a film that is polar and switches."], "agreement": {"margin": 0.3, "all methods": {"on_each_pair's_order": {"agree": 1, "disagree": 0}}, "r²SCAN against r²SCAN+rVV10": {"on_each_pair's_order": {"agree": 1, "disagree": 0}, "mean_difference": -3.95, "mean_absolute_difference_as_percent_of_the_mean_size": 8.9}, "PBEsol against r²SCAN+rVV10": {"on_each_pair's_order": {"agree": 1, "disagree": 0}, "mean_difference": 0.45, "mean_absolute_difference_as_percent_of_the_mean_size": 1.0}, "LDA against r²SCAN+rVV10": {"on_each_pair's_order": {"agree": 1, "disagree": 0}, "mean_difference": 4.6, "mean_absolute_difference_as_percent_of_the_mean_size": 10.3}}}, {"quantity": "the polarisation that reverses across the cation planes, in μC/cm²", "methods_and_checks": ["DFT, from structures that the learned potential PET-MAD proposed. Each semilocal functional has its own relaxations, and any other method is a single point on those of r²SCAN+rVV10. A film is a bulk cell, strained from its own composition's stress-free polar phase. The nearest checks against measurements follow, for r²SCAN+rVV10. The polarisation by the tetragonal route, against spontaneous ones inferred from Y-doped HfO2 films: 12% off on 3 values (mark 20%). This met our marks. That polarisation, against √3 times the remanent one of (111) HfO2 films with Ce, Y or Zr: 2.1 times as large on 5 values (mark 20%); the changes are 46% off; 2 of 2 go the right way. This missed our marks. A remanent value counts only the part of a film that is polar and switches."], "agreement": {"margin": 0.3, "all methods": {"on_each_pair's_order": {"agree": 1, "disagree": 0}}, "r²SCAN against r²SCAN+rVV10": {"on_each_pair's_order": {"agree": 1, "disagree": 0}, "mean_difference": 3.25, "mean_absolute_difference_as_percent_of_the_mean_size": 4.5}, "PBEsol against r²SCAN+rVV10": {"on_each_pair's_order": {"agree": 1, "disagree": 0}, "mean_difference": -0.25, "mean_absolute_difference_as_percent_of_the_mean_size": 0.3}, "LDA against r²SCAN+rVV10": {"on_each_pair's_order": {"agree": 1, "disagree": 0}, "mean_difference": -2.45, "mean_absolute_difference_as_percent_of_the_mean_size": 3.4}}}]}